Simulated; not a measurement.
{"formula": "CaMoN3", "space_group": "C2/m", "property": "band gap under pressure", "method": {"name": "r²SCAN, from cells of slightly less and more volume with the shape and atoms relaxed, at 0 K", "program": "dft", "known_error": "In our tests of r²SCAN on nine mostly stiff crystals without moments, the gap's dE/d ln V was on average 1.0 eV from the measured one and its dE/dP 7 meV per GPa, though a soft crystal's error per GPa can be many times that."}, "notes": ["The remaining notes are on the crystal's structure and ground state.", "The gap in r²SCAN is typically 20 to 30% too narrow, by our tests."], "caution": "Some of these results are doubtful; see the notes after them.", "values": {"gap_slope_with_pressure_meV_per_GPa": 7.7, "gap_slope_with_log_volume_eV": -0.84, "least_direct_gap_slope_with_log_volume_eV": -1.13, "hydrostatic_bulk_modulus_GPa": 109}, "structure": {"cell": {"a": 12.263, "b": 3.693, "c": 6.378, "beta": 104.81}, "sites": [["Ca", "4i", 0.1234, 0, 0.3312], ["Mo", "4i", 0.3492, 0, 0.1418], ["N", "4i", 0.1783, 0, 0.9859], ["N", "4i", 0.3437, 0, 0.415], ["N", "4i", 0.4973, 0, 0.8916]], "relaxed_in": "r²SCAN", "starting_structure": "a calculated one from the Materials Project"}, "ground_state": {"method": "r²SCAN", "program": "dft", "energy_above_hull_meV_per_atom": 115, "band_gap_eV": 1.17, "magnetic_order": "none"}, "notes_on_the_results": {"notes": ["With 2% less and more volume (steps of 0.02 in ln V), and the shape and atoms relaxed, the pressure changes by +2.26 and −2.11 GPa, which is a bulk modulus of 109 GPa. Each 1% of volume changes a by 0.54%, b by 0.15% and c by 0.28%, and the angles too.", "The r²SCAN gap changes by +16 meV when squeezed and by −18 meV when stretched, so dE/d ln V is −0.84 eV and dE/dP is 7.7 meV per GPa.", "The least direct gap changes by +23 meV when squeezed and by −23 meV when stretched, so its dE/d ln V is −1.13 eV and its dE/dP is 10.4 meV per GPa.", "A slope of under 1 eV in the volume is within the method's error, so even its sign is unsure.", "The remaining notes are on the crystal's structure and ground state.", "Learned potentials relaxed some other structures of this formula and put them higher, and DFT didn't calculate them, so one may still be lower."]}, "run_times": {"this_property": ["r²SCAN relaxation in a fixed cell, 7 runs (10 atoms, 288 k-points): from 6 s (1 step) to 16 s (7 steps) on 16 vCPUs, summing to 77 s.", "r²SCAN single point with band energies, 3 runs (10 atoms, 72 k-points): from 7 s (bands at 44 k-points) to 9 s (bands at 45 k-points) on 4 vCPUs (AMD EPYC), summing to 24 s.", "Together these used 22 vCPU-minutes."]}}